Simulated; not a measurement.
{"formula": "La3NiAl2O9", "space_group": "P-3m1", "property": "band gap", "method": {"name": "HSE06, without phonons or spin–orbit coupling", "program": "The DFT code, with its own PAW data", "known_error": "In our tests on 44 magnetic insulators of 3d metals, HSE06 missed the measured gap, mostly an edge of absorption, by 0.7 eV on average, and was usually too wide."}, "notes": ["HSE06 can hold up moments and open a false gap in a compound that is really a metal, as many with one d electron or a mixed valence are.", "The remaining notes are on the crystal's structure and ground state.", "r²SCAN+U can choose the wrong magnetic order, or give one to a crystal that really has none."], "caution": "The crystal's structure or ground state is in some doubt; see the notes after the results.", "structure": {"cell": {"a": 5.375, "c": 6.609}, "sites": [["La", "1a", 0, 0, 0], ["La", "2d", "1/3", "2/3", 0.3409], ["Ni", "1b", 0, 0, 0.5], ["Al", "2d", "1/3", "2/3", 0.8415], ["O", "3e", 0.5, 0, 0], ["O", "6i", 0.1702, 0.8298, 0.6694]], "relaxed_in": "r²SCAN+U (U = 2.4 eV on Ni)", "starting_structure": "a calculated one from the Alexandria database"}, "values": {"band_gap_eV": 1.09, "gap_type": null, "least_direct_gap_eV": null, "sizes_of_the_largest_moments_within_atomic_spheres_μB": {"Ni": 0.97}}, "ground_state": {"method": "r²SCAN+U", "program": "dft", "energy_above_hull_meV_per_atom": 43, "band_gap_eV": 0.0, "magnetic_order": "ferromagnetic", "kind_of_order_is_decided_in_this_method": false}, "notes_on_the_results": {"notes": ["By itself the majority spin has a gap of 1.09 eV, and the minority spin one of 4.08.", "The band edges were sought over the whole zone, but the least direct gap wasn't.", "HSE06's state is the lowest that the DFT code found in a search among other orbitals, spin states and valences, in the ground state's cell and magnetic order.", "It lies 14 meV per atom below the state that HSE06 reaches without a search, which has no gap.", "Its orbitals appear to be complex ones, which carry currents even without spin–orbit coupling, since the DFT code gave up the symmetry between k and −k for them.", "Exact exchange can favour those in a structure that is held symmetric, whereas a distortion might favour real orbitals, with another gap.", "The search can miss a lower state, and doesn't try orders of the charges or orbitals that need a larger cell.", "The gap is from a k-mesh of 100 points, and changes by under 1% on one of 294.", "The structure was relaxed as a metal's, since r²SCAN+U leaves it no gap.", "The remaining notes are on the crystal's structure and ground state.", "The magnetic order is undecided, since the lowest states are too close to rank with confidence.", "The Ni ions lie on a symmetry axis and, by a rough count from the net moment, may have their d level partly filled, and no run started from a Jahn–Teller distortion that alternates from ion to ion. So r²SCAN+U could have missed a gap that needs such a distortion, or an order of the orbitals or charges.", "The ground state's Fermi level lies about 0.3 eV below a gap of about 2.4 eV, with 1 hole between them for every 15 atoms.", "The crystal comes out as a metal with its U, which suits insulators: a U favours moments, and an order of charges or orbitals that would open a gap can be missed."]}, "run_times": {"this_property": ["HSE06 single point (15 atoms, 100 k-points, spin-polarised): 75 s on 16 vCPUs (Intel Xeon).", "HSE06 search for a lower state of the electrons (15 atoms, 100 k-points, spin-polarised): 29 min on 16 vCPUs (Intel Xeon).", "HSE06 single point with a search for the band edges (15 atoms, 100 k-points, spin-polarised): 6.5 min on 16 vCPUs (Intel Xeon).", "HSE06 single point with a search for the band edges, on a denser k-mesh (15 atoms, 294 k-points, spin-polarised): 9.9 min on 16 vCPUs (Intel Xeon).", "Together these used 12 vCPU-hours."]}}